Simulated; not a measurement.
{"formula": "Ca2Pd2Ag", "space_group": "C2/c", "property": "plasma frequency and Fermi velocity", "method": {"name": "r²SCAN", "program": "The DFT code and BoltzTraP2 26.3.1", "known_error": "In our tests on 28 metals, its plasma frequencies missed the measured ones by 13% in the median and were mostly too high, most of all in the magnets Fe and FeSn, at 1.7 and 2.6 times the measured."}, "notes": ["BoltzTraP2 interpolated the bands from 746 irreducible k-points. The sums over the Fermi surface are at 300 K, without spin–orbit coupling. The plasma frequency is Drude's, unscreened. All electrons are taken to have one mean free path λ, which isn't calculated. Correlations that make electrons heavier are left out."], "caution": "The crystal's structure or ground state is in some doubt; see the notes after the results.", "structure": {"cell": {"a": 9.907, "b": 5.558, "c": 8.182, "beta": 105.95}, "sites": [["Ca", "8f", 0.1503, 0.1473, 0.1507], ["Pd", "8f", 0.1313, 0.365, 0.5001], ["Ag", "4e", 0, 0.6808, 0.25]], "relaxed_in": "r²SCAN", "starting_structure": "a calculated one from the Alexandria database"}, "values": {"plasma_frequency_eV": 4.03, "rms_fermi_velocity_1e5_m_per_s": 6.85, "resistivity_times_mean_free_path_1e-16_ohm_m2": 21.4, "lowest_plasma_frequency_eV": 3.62, "highest_plasma_frequency_eV": 4.39, "resistivity_times_mean_free_path_along_best_axis_1e-16_ohm_m2": 18.3, "resistivity_times_mean_free_path_along_worst_axis_1e-16_ohm_m2": 26.4}, "ground_state": {"method": "r²SCAN", "program": "dft", "energy_above_hull_meV_per_atom": 13, "magnetic_order": "none"}, "notes_on_the_results": {"notes": ["The plasma frequency is 4.39 eV at 15° from a, 4.05 along b and 3.62 at 15° from the normal to the ab plane, with a root mean square of 4.03. On their own k-mesh, these sums have 0.29 states per eV and atom at the Fermi level.", "The resistivity times λ is 18.3 × 10⁻¹⁶ Ω m² at 13° from [10−1], 21.0 along b and 26.4 at 20° from the normal to the ab plane, with a harmonic mean of 21.4.", "The remaining notes are on the crystal's structure and ground state.", "The crystal lies 13 meV per atom above another structure of this formula, one from the Materials Project in space group Immm."]}, "run_times": {"this_property": ["r²SCAN single point with band energies, 5 runs (10 atoms, 200 k-points): from 14 s (bands at 115 k-points) to 57 s (bands at 320 k-points) on 16 vCPUs, summing to 2.5 min.", "BoltzTraP2, band interpolation and Boltzmann transport, 3 runs (10 atoms, 5 bands): from 5 s (115 irreducible k-points) to 7 s (746 irreducible k-points) on 4 vCPUs (AMD EPYC), summing to 18 s.", "Together these used 41 vCPU-minutes."]}}